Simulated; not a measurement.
{"material": "Er on AlAs(001)", "family": "semiconductors under one contact", "design": {"semiconductor": "AlAs", "face": "(001)", "contact": "Er"}, "name": "Er on AlAs(001)", "semiconductor": "AlAs", "semiconductor_face": "(001)", "contact": "Er", "contact_structure": "hcp", "contact_space_group": "P6_3/mmc", "spin": "none, so any magnetic order is left out", "terminating_element": null, "segregated_element": null, "method": "Periodic cells of alternating semiconductor and contact, each with two interfaces and its own orientation of the contact, which takes the strain. The learned potential PET-MAD chose each cell's endings and arrangement. Our DFT code then relaxed all but the semiconductor's middle in r²SCAN (PAW, 480 eV). A barrier joins r²SCAN's Fermi level to the bulk's HSE06 band edges through the electrostatic potential in that middle, with spin–orbit coupling in the valence edge. It and the interface energy are means of the cell's two interfaces. The interface energy is against the bulk semiconductor and the strained contact, whose strain energy is the learned potential's, at the chemical potentials given, which are in the middle of any range that is left free, and against the pure element for any added atoms. That with no reservoir has each cell at the potentials that favour it least, of those that the two crystals allow. A relaxation has settled once its forces are under 0.12 eV/Å and the next step promises under 0.03 eV, or once they are under 0.35 eV/Å and two steps have gained under 0.03 eV.", "check_against_measurements": {"summary": "The calculated electron barriers were compared with 84 published values, for cleanly laid metals and a few silicides on 16 semiconductors, and their difference between two semiconductors under one contact was 0.42 eV off (root mean square), or 0.38 eV without two partly finished cases. Diamond, SiC, GaN and ZnO were then set aside, as their barriers had been 0.6 to 1.2 eV off in separate checks of changing the contact, and on the other eleven it was 0.30 eV off, against 0.58 eV for predicting none, with barriers that were 0.16 eV too low on average, and nearly 0.4 eV on ZnS, ZnTe and CdTe. The difference between two contacts on one III–V crystal was worse than predicting none, and so was that between two nitrides or other such compounds on Si or Ge. On Ge, counting a later comparison, six of the seven contacts that were calculated under 0.35 eV measure 0.49 to 0.60. The ordered alloys, InAs, GaSb, AlSb, AlP, BP, BAs, BeTe, CdSe, the polar faces of CdS, compound contacts on any of these but Si and Ge, hole barriers, interface energies and the effect of changing the face are unchecked.", "properties": {"electron barrier": {"bar": "missed, with an error in a change of 0.42 eV, against a bar of 0.40 and 1.50 for predicting no change, once two partly finished cases are counted", "least_change_taken_as_resolved": "0.45 eV"}}, "failed": {"a barrier's change between two contacts on one III–V crystal": "an error in a change of 0.22 eV, against a bar of 0.40 and 0.17 for predicting no change", "a barrier's change between two nitrides or other such compounds on Si or Ge": "an error in a change of 0.36 eV, against a bar of 0.40 and 0.26 for predicting no change"}}, "known_limit": "Where our DFT code holds a lanthanide's 4f shell in the core, it uses pslibrary's PAW files with an added f projector. That projector was set by agreement with VASP, so a repeat in VASP isn't wholly independent.", "notes": ["arsenic's chemical potential is against its layers as r²SCAN relaxed them, which lie much further apart than in grey arsenic", "the 4f electrons of Er are held in the core, as for a trivalent atom", "every interface is clean and at 0 K; the search lets the outer 3 to 4 Å of each crystal mix, which for a reactive metal can take up most or all of the contact, as that may be only 11 Å thick", "the search is short and can miss the lowest arrangement, and the barriers have no image lowering or band bending", "the k-mesh is shifted to leave out the zone's centre, so states at a band's very edge aren't sampled; a negative barrier means that the Fermi level lies in the band, and its size is rough", "VASP supplied the band edges' small steps from the k-mesh to the true extrema, and the spin–orbit shift", "the learned potential was given Y in place of Er"], "caution": "Some of these results are doubtful; see the notes after them.", "electron_barrier_eV": 0.25, "hole_barrier_eV": 1.74, "hse06_band_gap_eV": 1.99, "interface_energy_J_per_m2": -2.81, "interface_energy_with_no_reservoir_J_per_m2": -2.27, "values_are": "means over the cells", "cells_without_a_result": 0, "barrier_standard_error_eV": 0.14, "barrier_standard_error_is": "from the 0.14 eV by which such a contact's cells usually scatter", "chemical_potentials_against_the_elements_eV": {"Al": -0.63, "As": -0.63, "Er": 0.0}, "cells": [{"contact_face": "(10-10)", "contact_strains_percent": [5.6, 2.6], "area_angstrom2": 64.4, "formula": "Al32As39Er30", "electron_barrier_eV": 0.25, "hole_barrier_eV": 1.74, "interface_energy_J_per_m2": -2.81, "rough_electron_barriers_at_the_semiconductors_upper_and_lower_faces_from_the_field_in_its_middle_eV": [0.18, 0.33], "k_mesh": [6, 2, 1], "largest_force_eV_per_angstrom": 0.082, "relaxation_settled": true, "thickest_mixed_layer_angstrom": 7.1, "contact_atoms": 30, "contact_atoms_over_3.6_angstrom_from_the_semiconductors": 0, "structure_from_the_learned_potential": {"lattice_angstrom": [[4.014, 4.014, 0.0], [-8.028, 8.028, 0.0], [-5.288, 1.439, 38.013]], "species": ["As", "As", "Er", "Er", "As", "As", "As", "Er", "Er", "Er", "Er", "As", "Er", "Al", "Er", "Al", "Er", "Al", "Al", "As", "As", "As", "As", "Al", "Al", "Al", "Al", "As", "As", "As", "As", "Al", "Al", "Al", "Al", "As", "As", "As", "As", "Al", "Al", "Al", "Al", "As", "As", "As", "As", "Al", "Al", "Al", "Al", "As", "As", "As", "As", "Al", "Al", "Al", "Al", "As", "As", "As", "As", "Al", "Al", "Al", "Al", "As", "As", "As", "As", "Er", "Al", "Al", "Er", "Al", "Er", "Al", "Er", "Er", "Er", "Er", "As", "As", "As", "As", "Er", "Er", "Er", "Er", "Er", "As", "Er", "Er", "Er", "Er", "Er", "Er", "Er", "Er", "Er"], "cartesian_positions_angstrom": [[-1.774, 5.915, -16.598], [1.837, 1.941, -16.447], [-3.538, 9.02, -16.118], [0.093, 3.978, -15.468], [-0.082, 8.19, -13.596], [0.002, 3.976, -12.511], [-4.109, 7.914, -13.514], [-1.961, 6.066, -13.253], [1.982, 1.95, -13.329], [1.943, 6.105, -13.176], [-2.243, 10.041, -12.907], [-0.119, 0.117, -12.603], [-4.033, 4.245, -10.659], [-4.932, 10.62, -10.582], [-4.042, 7.798, -10.607], [-1.63, 5.913, -9.967], [0.003, 2.025, -10.166], [0.932, 5.483, -10.444], [-2.383, 10.112, -9.827], [2.034, 3.994, -8.72], [-1.961, 3.842, -8.605], [-6.077, 8.219, -8.57], [-2.014, 7.995, -8.448], [0.003, 4.027, -7.138], [-4.084, 8.045, -7.075], [-3.948, 3.991, -7.09], [-8.03, 8.021, -7.11], [-0.003, 2.016, -5.704], [0.013, 6.004, -5.696], [-4.016, 6.015, -5.697], [-4.021, 10.049, -5.686], [-2.007, 10.034, -4.257], [2.007, 2.007, -4.257], [-2.007, 2.007, -4.257], [-2.007, 6.021, -4.257], [-6.021, 8.028, -2.838], [2.007, 4.014, -2.838], [-2.007, 4.014, -2.838], [-2.007, 8.028, -2.838], [0.0, 8.028, -1.419], [-4.014, 8.028, -1.419], [0.0, 0.0, -1.419], [0.0, 4.014, -1.419], [-4.014, 6.021, 0.0], [-4.014, 10.034, 0.0], [0.0, 2.007, 0.0], [0.0, 6.021, 0.0], [-2.007, 2.007, 1.419], [-2.007, 6.021, 1.419], [-2.007, 10.034, 1.419], [2.007, 2.007, 1.419], [-2.007, 4.014, 2.838], [-2.007, 8.028, 2.838], [-6.021, 8.028, 2.838], [2.007, 4.014, 2.838], [0.0, 0.0, 4.257], [0.0, 4.014, 4.257], [-4.014, 4.014, 4.257], [-4.014, 8.028, 4.257], [0.011, 2.011, 5.724], [-0.082, 6.03, 5.692], [-4.025, 6.014, 5.701], [-3.939, 10.029, 5.677], [1.931, 6.077, 7.036], [-2.084, 5.998, 7.168], [-5.984, 6.01, 7.152], [-5.913, 10.035, 7.058], [-1.972, 3.96, 8.697], [-1.85, 8.006, 8.671], [1.962, 4.062, 8.48], [-5.961, 8.049, 8.561], [0.088, 1.902, 9.567], [0.411, 8.909, 10.463], [-3.904, 7.525, 10.005], [-0.129, 5.878, 9.992], [2.204, 3.807, 10.922], [-2.449, 10.187, 10.73], [-5.575, 9.274, 11.508], [0.094, 3.562, 13.18], [0.218, 7.771, 13.242], [-3.943, 11.851, 13.318], [-3.693, 7.714, 13.479], [-1.731, 5.705, 12.567], [-1.813, 9.852, 13.619], [1.853, 5.632, 14.23], [-5.834, 9.728, 14.027], [-0.739, 5.817, 15.978], [-1.124, 2.598, 16.67], [-5.134, 5.055, 16.293], [-6.197, 8.204, 16.397], [2.018, 3.57, 16.261], [-3.318, 7.251, 16.87], [0.769, 5.058, 19.317], [-1.705, 7.573, 19.47], [-4.045, 10.06, 18.605], [-2.572, 4.466, 18.954], [-5.044, 6.853, 19.282], [0.717, 1.42, 19.333], [-1.583, 5.628, 22.356], [-4.465, 8.747, 21.829], [2.196, 3.623, 22.055]]}, "structure_relaxed_in_r2scan": {"lattice_angstrom": [[4.014, 4.014, 0.0], [-8.028, 8.028, 0.0], [-5.282, 1.342, 37.572]], "species": ["As", "As", "Er", "Er", "As", "As", "As", "Er", "Er", "Er", "Er", "As", "Er", "Al", "Er", "Al", "Er", "Al", "Al", "As", "As", "As", "As", "Al", "Al", "Al", "Al", "As", "As", "As", "As", "Al", "Al", "Al", "Al", "As", "As", "As", "As", "Al", "Al", "Al", "Al", "As", "As", "As", "As", "Al", "Al", "Al", "Al", "As", "As", "As", "As", "Al", "Al", "Al", "Al", "As", "As", "As", "As", "Al", "Al", "Al", "Al", "As", "As", "As", "As", "Er", "Al", "Al", "Er", "Al", "Er", "Al", "Er", "Er", "Er", "Er", "As", "As", "As", "As", "Er", "Er", "Er", "Er", "Er", "As", "Er", "Er", "Er", "Er", "Er", "Er", "Er", "Er", "Er"], "cartesian_positions_angstrom": [[-1.819, 6.031, -16.317], [1.836, 1.842, -16.259], [-3.499, 8.978, -15.949], [0.118, 3.972, -15.42], [-0.024, 8.186, -13.389], [-0.009, 3.984, -12.426], [-4.119, 7.941, -13.383], [-1.956, 6.104, -13.242], [1.949, 1.974, -13.26], [1.986, 6.085, -13.128], [-2.197, 10.015, -12.862], [-0.086, 0.092, -12.498], [-4.058, 4.254, -10.59], [-4.944, 10.587, -10.533], [-4.002, 7.776, -10.564], [-1.631, 5.9, -9.925], [-0.03, 2.032, -10.192], [0.907, 5.48, -10.45], [-2.401, 10.116, -9.8], [2.02, 4.004, -8.711], [-1.943, 3.832, -8.585], [-6.093, 8.22, -8.567], [-2.019, 7.999, -8.415], [0.016, 4.027, -7.146], [-4.104, 8.044, -7.073], [-3.931, 3.987, -7.088], [-8.05, 8.029, -7.127], [-0.001, 2.016, -5.692], [0.012, 6.001, -5.68], [-4.016, 6.013, -5.686], [-4.024, 10.054, -5.678], [-2.007, 10.034, -4.257], [2.007, 2.007, -4.257], [-2.007, 2.007, -4.257], [-2.007, 6.021, -4.257], [-6.021, 8.028, -2.838], [2.007, 4.014, -2.838], [-2.007, 4.014, -2.838], [-2.007, 8.028, -2.838], [0.0, 8.028, -1.419], [-4.014, 8.028, -1.419], [0.0, 0.0, -1.419], [0.0, 4.014, -1.419], [-4.014, 6.021, 0.0], [-4.014, 10.034, 0.0], [0.0, 2.007, 0.0], [0.0, 6.021, 0.0], [-2.007, 2.007, 1.419], [-2.007, 6.021, 1.419], [-2.007, 10.034, 1.419], [2.007, 2.007, 1.419], [-2.007, 4.014, 2.838], [-2.007, 8.028, 2.838], [-6.021, 8.028, 2.838], [2.007, 4.014, 2.838], [0.0, 0.0, 4.257], [0.0, 4.014, 4.257], [-4.014, 4.014, 4.257], [-4.014, 8.028, 4.257], [0.009, 2.011, 5.72], [-0.056, 6.033, 5.688], [-4.008, 6.007, 5.693], [-3.949, 10.027, 5.667], [1.945, 6.076, 7.086], [-2.056, 5.995, 7.179], [-5.985, 5.999, 7.145], [-5.922, 10.047, 7.067], [-1.936, 3.986, 8.739], [-1.835, 8.002, 8.657], [1.956, 4.065, 8.49], [-5.967, 8.031, 8.551], [0.121, 1.9, 9.621], [0.512, 8.974, 10.53], [-3.868, 7.58, 10.039], [-0.125, 5.946, 10.035], [2.144, 3.96, 10.967], [-2.391, 10.239, 10.777], [-5.555, 9.366, 11.588], [-0.002, 3.597, 13.129], [0.176, 7.77, 13.223], [-3.959, 11.855, 13.304], [-3.697, 7.801, 13.547], [-1.793, 5.758, 12.518], [-1.793, 9.899, 13.582], [1.863, 5.61, 14.037], [-5.959, 9.8, 14.044], [-0.679, 5.818, 15.877], [-1.118, 2.596, 16.447], [-5.133, 5.017, 16.213], [-6.236, 8.164, 16.305], [2.014, 3.578, 16.282], [-3.334, 7.242, 16.685], [0.692, 5.036, 19.098], [-1.75, 7.497, 19.208], [-4.011, 10.017, 18.54], [-2.638, 4.4, 18.799], [-5.067, 6.882, 19.08], [0.722, 1.41, 19.134], [-1.672, 5.556, 22.035], [-4.497, 8.726, 21.605], [2.13, 3.651, 21.665]]}}], "notes_on_the_results": {"notes": ["in cell 1 the two interfaces together are rich in the semiconductor's anions, as the search could choose among a face's endings and add atoms; a real contact with fewer to draw on could have another barrier", "in cell 1 none of the contact's atoms is clear of the semiconductor's, so the Fermi level is the reacted layer's, which needn't be a metal", "in its cell the two crystals have mixed, so the interface isn't abrupt: the barrier there is that of the mixed layer found, and not of the contact's own crystal and face, and the interface energy includes the heat of that reaction, as far as this thin cell and short search let it go", "the search could add or remove atoms at the chemical potentials given, as if from a reservoir, and the interface energy includes what that gained; had the two crystals been their only source, with pure elements left over, the same cells would give −2.27 J/m², or less if those elements reacted in turn", "the learned potential has this contact's own cell up to 4% from r²SCAN's, so its choice of cells, and the strain energy that the interface energy rests on, are less sure"]}, "run_times": ["structure search with the learned potential PET-MAD, 3 runs (101 to 146 atoms): 397 to 796 s each on 16 vCPUs (AMD EPYC, Intel Xeon).", "r²SCAN relaxation in our DFT code (101 atoms): 199 s on 16 vCPUs (AMD EPYC).", "r²SCAN single point in our DFT code (101 atoms): 416 s on 16 vCPUs (AMD EPYC)."]}